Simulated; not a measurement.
{"formula": "MnIn(BO3)2", "space_group": "P-1", "property": "lattice thermal conductivity", "of": {"temperature_K": 600}, "method": {"name": "the phonons' Boltzmann equation with three-phonon, four-phonon and isotope scattering but none by spins, and wave-like tunnelling between branches, on forces from r²SCAN+U", "program": "The DFT code, phono3py 4.13 and FourPhonon 1.3, with our own scripts for the force constants", "known_error": "In our test of r²SCAN near 300 K on 44 crystals that are bonded in three dimensions, it lay typically 13% above single crystals' measured values and 50% above polycrystals', and one in ten was off by a factor of 2. None of those was a metal or a magnet, or held hydrogen."}, "notes": ["The crystal is taken as perfectly ordered, and any mixing of its elements on one kind of site, as in a solid solution, would usually lower the conductivity, and greatly if their masses differ widely.", "The conductivity is a mean over directions, for the perfect lattice as it is at 0 K, whether or not that survives to this temperature.", "The force constants were fitted to the forces in 70 randomly displaced supercells, with Born charges found by perturbation theory with PBEsol+U, on the crystal as relaxed in that, with a U of 3.9 eV on Mn.", "The forces are those of the antiferromagnetic state that was calculated, at 0 K. Heat that the spins carry is left out, and so is their scattering of phonons. That scattering would lower the lattice's part, above all where the spins are disordered. In our test at 300 K, MnF₂, MnO and MnTe, and NiO and Fe₂O₃ with a U, came out at 0.7 to 1.4 times their measured conductivities, but Cr₂O₃ at 3.4 times.", "The strongest bonds set the cubic forces' share, which says little of a loosely held atom.", "The carriers' medians are weighted by the heat that each mode carries, and that of the free path needn't be the product of the other two. These medians follow whichever modes still carry the heat, so more scattering can raise them.", "Branches are counted from the lowest at each wavevector.", "The phonons' mesh has 891 wavevectors, and a listed mode's share of the heat is that of all its equivalent wavevectors together. The modes nearest Γ also stand for the longer waves that the mesh misses, so their shares, and those of the lowest frequencies, depend on the mesh.", "Tunnelling between branches is in the conductivity, and is left out of the shares of the heat and of the medians.", "An element's sites are numbered in the order in which the structure lists them.", "The heat capacity and the diffusivity too are the vibrations' alone.", "Wavevectors q are in the reciprocal axes of the conventional cell.", "The remaining notes are on the crystal's structure and ground state.", "In our tests on oxides, the gap in r²SCAN with a U missed measured ones by 0.5 eV on average, and was about as often too wide as too narrow.", "r²SCAN+U can choose the wrong magnetic order, or give one to a crystal that really has none."], "structure": {"cell": {"a": 4.661, "b": 4.73, "c": 5.626, "alpha": 89.87, "beta": 66.55, "gamma": 62.04}, "sites": [["Mn", "1a", 0, 0, 0], ["In", "1g", 0, 0.5, 0.5], ["B", "2i", 0.4956, 0.7575, 0.2366], ["O", "2i", 0.2042, 0.0363, 0.2335], ["O", "2i", 0.2166, 0.2231, 0.7641], ["O", "2i", 0.4985, 0.4699, 0.2517]], "relaxed_in": "r²SCAN+U (U = 1.7 eV on Mn)", "starting_structure": "a calculated one from the Alexandria database"}, "values": {"conductivity_W_per_m_K": 5.6, "conductivity_by_axis_W_per_m_K": {"a": 7.1, "b": 5.8, "c": 5.3}, "principal_conductivities_W_per_m_K": [3.9, 5.7, 7.2], "isotopically_pure_conductivity_W_per_m_K": 5.7, "conductivity_in_100_nm_grains_W_per_m_K": 4.3, "conductivity_by_axis_within_one_100_nm_grain_W_per_m_K": {"a": 5.6, "b": 4.6, "c": 4.0}, "frequency_below_which_heat_is_carried_in_100_nm_grains_cm-1": {"50%": 104, "90%": 298}, "percent_of_heat_by_the_lowest_three_branches_in_100_nm_grains": 69, "lattice_thermal_diffusivity_mm2_per_s": 1.6, "isochoric_heat_capacity_MJ_per_m3_K": 3.58, "heat_carriers": {"median_free_path_nm": 19, "median_speed_km_per_s": 3.5, "median_lifetime_ps": 4.5, "percent_of_heat_capacity_that_carries_half_the_heat": 0.87}, "frequency_below_which_heat_is_carried_cm-1": {"50%": 87, "90%": 262}, "percent_of_heat_by_frequency_cm-1": {"0 to 50": 22, "50 to 100": 35, "100 to 150": 18, "150 to 200": 6, "200 to 250": 6, "250 to 300": 4, "300 to 350": 2, "350 to 400": 1, "over 400": 5}, "percent_of_heat_by_branch": {"1": 26, "2": 26, "3": 24, "4": 3, "5": 3, "6": 3, "7 to 30": 14}, "modes_that_carry_the_most_heat": [{"branch": 3, "at": "q = (0, 0, 1/9)", "equivalent_wavevectors": 2, "frequency_cm-1": 48, "speed_km_per_s": 6.5, "lifetime_ps": 32, "percent_of_heat": 4.0}, {"branch": 3, "at": "q = (1/11, 0, 0)", "equivalent_wavevectors": 2, "frequency_cm-1": 63, "speed_km_per_s": 8.0, "lifetime_ps": 12, "percent_of_heat": 2.4}, {"branch": 2, "at": "q = (1/11, 0, 1/9)", "equivalent_wavevectors": 2, "frequency_cm-1": 36, "speed_km_per_s": 4.7, "lifetime_ps": 29, "percent_of_heat": 2.1}, {"branch": 3, "at": "q = (1/11, 1/9, 0)", "equivalent_wavevectors": 2, "frequency_cm-1": 76, "speed_km_per_s": 8.4, "lifetime_ps": 6.9, "percent_of_heat": 1.7}, {"branch": 2, "at": "q = (1/11, 1/9, 0)", "equivalent_wavevectors": 2, "frequency_cm-1": 37, "speed_km_per_s": 4.4, "lifetime_ps": 24, "percent_of_heat": 1.7}, {"branch": 3, "at": "q = (1/11, 0, 1/9)", "equivalent_wavevectors": 2, "frequency_cm-1": 67, "speed_km_per_s": 7.9, "lifetime_ps": 7.7, "percent_of_heat": 1.6}, {"branch": 1, "at": "q = (1/11, 0, 1/9)", "equivalent_wavevectors": 2, "frequency_cm-1": 29, "speed_km_per_s": 3.5, "lifetime_ps": 35, "percent_of_heat": 1.4}, {"branch": 2, "at": "q = (0, 1/9, 0)", "equivalent_wavevectors": 2, "frequency_cm-1": 38, "speed_km_per_s": 4.4, "lifetime_ps": 21, "percent_of_heat": 1.4}], "heat_capacity_weighted_anharmonic_linewidth_percent_of_frequency": 2.5, "cubic_forces_at_classical_thermal_displacements_percent_of_harmonic": 18, "four_phonon_percent_of_heat_carrying_phonons_scattering": 8, "tunnelling_percent_of_conductivity": 8}, "ground_state": {"method": "r²SCAN+U", "program": "dft", "energy_above_hull_meV_per_atom": 10, "magnetic_order": "antiferromagnetic"}, "notes_on_the_results": {"notes": ["The direction of the lowest principal value lies 36° from the normal to a and c.", "The conductivity would be 8% higher without four-phonon scattering, and unchanged in the relaxation-time approximation.", "Our own correction for the longest sound waves, which phono3py's mesh samples poorly, gives 13% of the conductivity.", "The grains' walls are taken to scatter every phonon. The conductivity in grains includes 0.43 W/(m K) of tunnelling, which was calculated again with the walls' scattering added to the modes' widths. The values by axis within one grain include tunnelling.", "Tunnelling isn't calculated again for the mean values without four-phonon scattering and with one isotope of each element, but is held at 0.43 W/(m K).", "By the fitted force constants, the lowest optical mode at Γ is 157 cm⁻¹, with 55% of its kinetic energy on O (49% on O3) and 34% on In; and the lowest mode of the waves that double the cell, at q = (0, 0, 1/2), is 106 cm⁻¹, moving the atoms mostly along a, with 74% of its kinetic energy on In and 22% on O. A mode can be low because its atoms are heavy, so these shares needn't show which atom is held most loosely.", "A separate calculation of its harmonic spectrum, by frozen waves, found no imaginary mode at its own wavevectors."]}, "run_times": {"this_property": ["Drawing of randomly displaced supercells: 2 s on 4 vCPUs (AMD EPYC).", "r²SCAN+U single point, 74 runs (spin-polarised): from 16 s (60 atoms, 2×2×2 k-mesh) to 82 s (100 atoms, 18 k-points) on 16 vCPUs, summing to 42 min.", "PBEsol+U single point, 4 runs (20 atoms, spin-polarised): from 10 s (30 k-points, light settings) to 16 s (60 k-points) on 4 vCPUs (AMD EPYC), summing to 51 s.", "PBEsol+U single point (20 atoms, 216 k-points, spin-polarised): 19 s on 16 vCPUs (AMD EPYC).", "PBEsol+U search for the lowest filling of the orbitals, 2 runs (20 atoms, 18 k-points, spin-polarised, light settings): 6 to 7 s each on 4 vCPUs (AMD EPYC).", "PBEsol+U relaxation (20 atoms, 60 k-points, spin-polarised, 6 steps): 17 s on 16 vCPUs (AMD EPYC).", "PBEsol+U single point with band energies, 3 runs (20 atoms, 216 k-points, spin-polarised): from 14 s (bands at 45 k-points) to 31 s (bands at 194 k-points) on 16 vCPUs (AMD EPYC), summing to 64 s.", "PBEsol+U DFPT permittivity and Born charges with their ground state (20 atoms, 90 k-points, further k-points of its own for the field's response, spin-polarised): 43 s on 16 vCPUs (AMD EPYC).", "phono3py and FourPhonon, phonon Boltzmann transport with three-phonon scattering and randomly sampled four-phonon processes, after a fit of force constants to given forces (10 atoms, 891 three-phonon q-points): 7.8 min on 16 vCPUs (AMD EPYC).", "Together these used 14 vCPU-hours."]}}